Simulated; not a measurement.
{"formula": "K2Np3O8(TeO3)2", "space_group": "P-1", "property": "orbital make-up of the electronic states", "method": {"name": "r²SCAN+U (U = 1 eV on Np), with Löwdin's projections of the states", "program": "dft", "known_error": "We haven't tested it with a U on an f shell, and without a U another choice of orbitals often changes a share by 10 to 60% of itself, and typically moves a centre by 0.1 eV, or by 0.3 for an early metal's d and 0.7 for a metal's p."}, "notes": ["The DFT code projects the states on free atoms' orbitals, made orthogonal by Löwdin's method, and our own script averages over energy, so counts and shares are approximate.", "A shell's centre is the mean energy of the middle 80% of its filled states, over all its element's atoms, and its marks are the means around their 10% and 90% points. Its count includes its share of the bonds, so a formally empty shell has one too.", "What a shell has below the lowest energy that is counted, as in the 2s bands of N, O and F, is left out, so its count can be short.", "Energies are from the valence-band top, and states are counted down to −12 eV, or −17 for K 3p and Te 5s. A shell may have gaps between its marks, so its centre is a mean and needn't be a level. Weight in a distant band can pull a mark far out, and the centre too.", "The U lowers the filled states of the shell that it acts on and raises the empty ones, so these figures depend on its size.", "In reality the 5f states of Np are much changed by spin–orbit coupling and by correlation, which are left out, so their figures are only a rough guide.", "The shares of the highest filled and the lowest empty state are means over any states that are degenerate with them. Those within 0.3 eV can differ, since a flatter band nearby can outweigh that state.", "The rest of the states lies in shells that aren't named, such as most elements' outer s, or in no orbital, as between the atoms. Most metals' empty p shells aren't projected on, so their neighbours' counts and shares take in part of that weight.", "The d shell of Np is wide enough to take in part of the neighbours' states, so its weight in the filled states can be too high.", "These states are calculated without spin–orbit coupling, which would split Te 5p.", "The remaining notes are on the crystal's structure and ground state.", "The ground state's moments on neptunium are the spins alone, without the orbital moments that spin–orbit coupling brings. The real moments on neptunium, and their order, may be quite different, or they may vanish.", "With spin–orbit coupling a gap in r²SCAN+U is usually too narrow, so it needn't be nearer the real one than the gap without.", "r²SCAN+U can choose the wrong magnetic order, or give one to a crystal that really has none."], "caution": "The crystal's structure or ground state is in some doubt; see the notes after the results.", "values": {"filled_shells": {"K 3p": {"electrons_per_atom": 6.0, "centre_eV": -11.43, "lower_mark_eV": -11.7, "upper_mark_eV": -11.3}, "Np 6d": {"electrons_per_atom": 1.6, "centre_eV": -3.44, "lower_mark_eV": -4.8, "upper_mark_eV": -2.3}, "Np 5f": {"electrons_per_atom": 3.6, "centre_eV": -1.54, "lower_mark_eV": -3.0, "upper_mark_eV": -0.1}, "Te 5s": {"electrons_per_atom": 1.3, "centre_eV": -8.07, "lower_mark_eV": -9.7, "upper_mark_eV": -1.2}, "Te 5p": {"electrons_per_atom": 1.9, "centre_eV": -4.12, "lower_mark_eV": -5.4, "upper_mark_eV": -1.3}, "O 2p": {"electrons_per_atom": 4.6, "centre_eV": -2.45, "lower_mark_eV": -4.5, "upper_mark_eV": -0.8}}, "shares_within_0.3_eV_of_the_valence_band_top_percent": {"Np 5f": 61, "O 2p": 34, "Te 5p": 1, "Te 5s": 1, "the rest": 3}, "shares_within_0.3_eV_of_the_conduction_band_bottom_percent": {"Np 5f": 89, "O 2p": 7, "Te 5p": 2, "Np 6d": 1, "the rest": 2}, "shares_of_the_highest_filled_state_percent": {"Np 5f": 56, "O 2p": 36, "Te 5s": 2, "Te 5p": 1, "the rest": 4}, "shares_of_the_lowest_empty_state_percent": {"Np 5f": 92, "O 2p": 3, "Te 5p": 2, "Np 6d": 1, "the rest": 2}, "other_spins_edge_below_the_valence_band_top_eV": 0.01, "other_spins_edge_above_the_conduction_band_bottom_eV": 0.19, "top_and_bottom_have_opposite_spins": true}, "structure": {"cell": {"a": 6.957, "b": 6.832, "c": 8.02, "alpha": 103.51, "beta": 101.07, "gamma": 99.64}, "sites": [["K", "2i", 0.2918, 0.6039, 0.1645], ["Np", "1a", 0, 0, 0], ["Np", "2i", 0.4026, 0.8305, 0.7661], ["Te", "2i", 0.1548, 0.3144, 0.4817], ["O", "2i", 0.0371, 0.2282, 0.9236], ["O", "2i", 0.0346, 0.7951, 0.7374], ["O", "2i", 0.1917, 0.5959, 0.488], ["O", "2i", 0.3184, 0.9932, 0.0284], ["O", "2i", 0.3636, 0.2697, 0.3713], ["O", "2i", 0.4004, 0.0494, 0.6813], ["O", "2i", 0.3953, 0.6042, 0.8452]], "relaxed_in": "r²SCAN+U (U = 1 eV on Np)", "starting_structure": "a guess, made by putting other elements into another crystal's structure, and relaxing or resizing it with learned potentials"}, "ground_state": {"method": "r²SCAN+U", "program": "dft", "energy_above_hull_meV_per_atom": 0, "magnetic_order": "ferrimagnetic", "kind_of_order_is_decided_in_this_method": false}, "notes_on_the_results": {"notes": ["The highest energy at which K 3p holds most of the states is −11.22 eV, and the next band begins 1.40 eV above that.", "The remaining notes are on the crystal's structure and ground state.", "The magnetic order is undecided, since the lowest states are too close to rank with confidence.", "The gap depends on the order: in r²SCAN+U and on the same k-points, another state, with opposed spins and no net moment, has a gap that is 0.10 eV wider.", "The electrons with a U may settle in several states, and this is the lowest that a search found in this cell."]}, "run_times": {"this_property": ["r²SCAN+U single point with density of states (21 atoms, 4×4×4 k-mesh, 648-point k-mesh for the density of states, spin-polarised): 4.2 min on 16 vCPUs (Intel Xeon)."]}}